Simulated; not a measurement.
{"formula": "Tl2WCl2F4", "space_group": "C2/m", "property": "relaxed structure and formation energy", "method": {"name": "r²SCAN+U (U = 3 eV on W)", "program": "dft", "known_error": "On oxides and halides with a U in our tests, it missed measured formation enthalpies by 0.03 eV per atom and volumes by 1% on average. Its competing phases and elements may have used any of our builds. Put on one zero, their energies agreed within 0.13 meV per atom in nine of ten, but about one magnetic run in fifty ended in another state."}, "notes": ["A learned potential took the relaxation's first steps, and DFT finished it. No distortion of lower symmetry was looked for, except any that an order of spins or orbitals brings, so the crystal may be unstable against one.", "The values with spin–orbit coupling rest on a further run, with no atom moved and the spins started along c. All the others leave it out.", "The hull is built from a list of measured and predicted phases of these elements, in the same method. Most of those were relaxed by a learned potential and then loosely by DFT, which in a few left the potential's cell as it was.", "The energies of the metals with a U, and of O₂, F₂ and Cl₂, each have a shift that is fitted to measured formation enthalpies.", "In our tests on fluorides of Cr and Co, the method favoured the metal's higher valence by about 0.2 eV per metal atom, which bears on the energy above the hull.", "The formation energy is relative to hcp Tl, W's fitted energy, Cl₂'s fitted energy and F₂'s fitted energy.", "Our list of phases has no other structure of this formula, so none was compared.", "Its gap is called direct or indirect in the zone of the magnetic cell, which is twice as large as the crystal's primitive cell and folds its bands.", "The formation energy isn't corrected for spin–orbit coupling.", "The gap in r²SCAN+U may be too narrow, but a U on Mo or W can also open a gap in a crystal that is really a metal.", "The magnetic orders were compared without spin–orbit coupling, which is strong on W, and can change which is lowest.", "r²SCAN+U can choose the wrong magnetic order, or give one to a crystal that really has none."], "caution": "Some of these results are doubtful; see the notes after them.", "structure": {"cell": {"a": 11.736, "b": 6.206, "c": 5.237, "beta": 94.13}, "sites": [["Tl", "4i", 0.3548, 0, 0.3389], ["W", "2a", 0, 0, 0], ["Cl", "4i", 0.1866, 0, 0.8192], ["F", "8j", 0.0534, 0.2263, 0.238]], "relaxed_in": "r²SCAN+U (U = 3 eV on W)", "before_relaxation": {"source": "a calculated one from the Alexandria database", "space_group": "C2/m", "cell": {"a": 12.33, "b": 6.214, "c": 5.422, "beta": 93.79}, "sites": [["Tl", "4i", 0.355, 0, 0.3533], ["W", "2a", 0, 0, 0], ["Cl", "4i", 0.1847, 0, 0.8421], ["F", "8j", 0.0452, 0.2314, 0.2408]]}}, "values": {"formation_energy_eV_per_atom": -2.039, "energy_above_hull_meV_per_atom": 0, "band_gap_eV": 2.61, "gap_is_direct": false, "least_direct_gap_eV": 2.7, "density_g_per_cm3": 6.46, "volume_Å3_per_atom": 21.14, "magnetic_order": "antiferromagnetic", "kind_of_order_is_decided_in_this_method": false, "net_moment_μB_per_formula_unit": 0.0, "band_gap_with_spin_orbit_eV": 2.58, "dimensions_of_bonding": 3, "is_polar": false, "nearest_neighbours_Å": {"W–F": 1.95, "W–Cl": 2.45, "Tl–F": 2.93}, "neighbours": {"Tl": "4 F (2 at 2.93 and 2 at 2.96 Å) and 4 Cl (2 at 3.24, 1 at 3.25 and 1 at 3.31 Å)", "W": "4 F at 1.95 Å and 2 Cl at 2.45 Å [WF₄Cl₂ octahedron]", "Cl": "1 W at 2.45 Å and 4 Tl (2 at 3.24, 1 at 3.25 and 1 at 3.31 Å)", "F": "1 W at 1.95 Å and 2 Tl at 2.93 and 2.96 Å"}, "shortest_distances_of_other_pairs_Å": {"Tl–Tl": 3.69}, "lowest_mixture_of_other_formulas": [{"formula": "TlWF6", "space_group": "R-3", "share_of_atoms": 0.593, "formation_energy_eV_per_atom": -2.643, "structure_is_from": "our own calculations"}, {"formula": "TlCl", "space_group": "Cmcm", "share_of_atoms": 0.222, "formation_energy_eV_per_atom": -1.166, "structure_is_from": "the Materials Project"}, {"formula": "Tl3W2Cl9", "space_group": "Cm", "share_of_atoms": 0.173, "formation_energy_eV_per_atom": -1.137, "structure_is_from": "our own calculations"}, {"formula": "W", "share_of_atoms": 0.012}], "energy_above_that_mixture_meV_per_atom": -18}, "notes_on_the_results": {"notes": ["The lowest orders that were compared lie within 1 meV per magnetic atom of each other, so in this method the crystal would order only below about 10 K, if at all, unless other pairs of spins couple more strongly.", "Through its 4 Cl and 4 F, Tl shares a face with 1 Tl, edges with 4 Tl and 2 W, and corners with 4 Tl and 4 W. Through its 2 Cl and 4 F, W shares edges with 4 Tl, and corners with 8 Tl.", "The lowest calculated mixture of competing phases rests on the fitted energy of W, with which that metal's compounds are usually off by 0.1 eV for each of its atoms, and seldom by over 0.3. Alloys and other metal-rich compounds of W are left out in r²SCAN+U, and one of them might lower the mixture.", "The magnetic order is undecided, since the lowest states are too close to rank with confidence.", "The gap depends on the order: in r²SCAN+U and on the same k-points, another state, with a net moment of 2.0 μB per formula unit, has a gap that is 0.10 eV narrower.", "Occupations of the d shells' natural orbitals, out of 1 for each spin, with U = 3 eV on W: W, majority 0.99, 0.98, 0.32, 0.29, 0.21 and minority 0.30, 0.27, 0.17, 0.14, 0.13.", "The electrons with a U may settle in several states, and this is the lowest that a search found in this cell."]}, "run_times": {"relaxation_and_ground_state": ["The learned potential PET-MAD, first guess at the structure, which DFT may not use (9 atoms): 12 s on 4 vCPUs (Intel Xeon).", "r²SCAN+U single point, 11 runs: from 11 s (9 atoms, 48 k-points, spin-polarised, light settings) to 21 s (18 atoms, 18 k-points, spin-polarised, light settings) on 4 vCPUs (Intel Xeon), summing to 2.9 min.", "r²SCAN+U single point, 2 runs (18 atoms, spin-polarised, light settings): 4 s (24 k-points) and 9 s (30 k-points) on 16 vCPUs.", "r²SCAN+U search for the lowest filling of the orbitals, 2 runs (spin-polarised, light settings): 20 s (18 atoms, 8 k-points) and 53 s (9 atoms, 18 k-points) on 4 vCPUs (Intel Xeon).", "r²SCAN+U relaxation, 3 runs (spin-polarised): from 12 s (9 atoms, 192 k-points, 2 steps) to 19 s (18 atoms, 96 k-points, 2 steps) on 16 vCPUs (Intel Xeon), summing to 49 s.", "r²SCAN+U single point with band energies, 3 runs (18 atoms, spin-polarised): from 10 s (16 k-points, bands at 12 k-points) to 29 s (96 k-points, bands at 71 k-points) on 16 vCPUs (Intel Xeon), summing to 57 s.", "r²SCAN+U+SOC single point with band energies (18 atoms, 16 k-points, bands at 12 k-points): 11 s on 16 vCPUs (AMD EPYC).", "Together these used 52 vCPU-minutes."]}}